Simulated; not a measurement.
{"conductor": "Cu (fcc)", "boundary": "Σ17 (410)[001] symmetric tilt boundary", "disorientation_deg": 28.1, "guest": "Cl", "series": ["The resistance that guests add to the Σ17 (410)[001] symmetric tilt boundary of Cu (fcc)", "The resistance that Cl adds to conductors' grain boundaries"], "method": "Landauer transmission at zero bias between two semi-infinite perfect crystals, from plane-wave PAW DFT in our DFT code, in r²SCAN, PBEsol and LAK (the meta-GGA of Lebeda, Aschebrock and Kümmel), all on one structure. The junction's potential comes from a slab of 111 atoms, with about 15 Å or more of each crystal, k-points that span 38 Å or more, a Gaussian smearing of 0.1 eV and no search for lower electronic states. Each crystal's potential comes from a bulk run of its own. The plane waves fade out smoothly around 450 eV in r²SCAN, 390 eV in PBEsol and 570 eV in LAK. The conductance per area, G, is averaged over the electrons' energies at 300 K, with the atoms at rest, and is summed over 539 inequivalent k-points in r²SCAN, which the program refined. With G₁ and G₂ the perfect crystals' ballistic conductances, the specific resistance is 1/G − (1/G₁ + 1/G₂)/2, a formula that takes the arriving electrons' directions to be randomised. 1 fΩ m² is 10⁻¹⁵ Ω m². Those sizes and methods are of the cell with 3.79 guests per nm². The clean boundary has the same cutoffs, in its own repeat.", "structure_found_by": "The clean boundary is flat, ordered and at 0 K. 1,750 trials on interatomic potentials, ranked by the learned potential PET-MAD, proposed its forms. r²SCAN relaxed the best in a periodic bicrystal, whose boundaries are about 12 Å apart, and this is the lowest that ended soundly, or the simplest that ties with it. It was then set between two perfect crystals at r²SCAN's lattice, which were held at the offset of that bicrystal's grains, and r²SCAN relaxed the 18 Å between them again, in a slab with about 7 Å or more of each. At 1.26 guests per nm², a learned potential proposed the guest's sites, r²SCAN relaxed 7 of them, and the lowest sound one was taken. Each denser cell starts from that site in a smaller repeat, with no new search, so it needn't be the lowest form at its coverage, and whether it would form wasn't calculated. Every cell was relaxed as a bicrystal with guests at one of its two boundaries, whose grains could part and slide, and then between perfect crystals as the clean one was. The guests are an ordered array, and not a random one. The dilute guest had no moment over 0.1 μB, so no cell has spin.", "tests": "On 15 ordered grain boundaries in 11 conductors, 25 Å of each crystal in the slab changed the resistance by at most 0.5%. Relaxing a region about 10 Å thicker around each of those boundaries changed its resistance by at most 2%. As a second code, SIESTA with TBtrans repeated 200 of our smaller ordered boundaries in PBEsol, on the same structures and by the same formula. Of those, 95 had a guest, and 183 were drawn at random. It gave no result on 2 more. Our DFT code's whole resistance differed from SIESTA's by a median 1.3%, and by at most 20%. In seven null tests, in which the guest was the host's own atom in a shaken supercell, the resistance came within 1.5% of the clean boundary's, and our margin for a real change is twice that. Without the refined run, what the guests add in the main method moved by a median 0.2% of the clean boundary's resistance, and by at most 3%, in 51 cells of 19 cases. A null test at copper's coherent twin was then 3.6% off, so without that run the margin is 7% at a boundary that reflects under a tenth.", "lab_check": "We found no usable measurement of what a known amount of an impurity adds to a boundary's resistance. On elemental metals' clean boundaries this method missed its lab check, as in earlier studies, since real polycrystals resisted up to several times as much.", "the_dilute_site": {"about": "In r²SCAN, PBEsol and RPBE, on r²SCAN's structures, scaled to each method's lattice, at a fixed length and at 0 K. A negative energy favours the boundary over the guest's lowest site in the bulk. In 20 tests, twice the area moved such an energy by about 0.04 eV on average (3 to 6% of the mean size), and by 0.2 eV at most. The lab check above isn't of these energies.", "sort": "in place of Cu", "distance_from_the_boundary's_plane_A": 0.86, "segregation_energy_eV": {"r²SCAN": -1.29, "PBEsol": -1.13, "RPBE": -1.1}}, "by_coverage": [{"guests_per_nm2": 1.26, "guests'_spacing_along_their_rows_and_between_those_A": [9.1, 8.7], "doubts": ["Some of these results are doubtful; see the notes after them."], "results": {"r²SCAN": {"specific_resistance_fOhm_m2": 0.306, "conductance_per_fOhm_m2": 0.8424, "perfect_crystal's_ballistic_conductance_per_fOhm_m2": 1.14, "percent_of_channels_reflected": 25.8, "program's_estimate_of_the_k_sum's_error_in_the_conductance_percent": 0.6}, "PBEsol": {"specific_resistance_fOhm_m2": 0.3, "conductance_per_fOhm_m2": 0.8488, "perfect_crystal's_ballistic_conductance_per_fOhm_m2": 1.14, "percent_of_channels_reflected": 25.5, "program's_estimate_of_the_k_sum's_error_in_the_conductance_percent": 0.6}, "LAK": {"specific_resistance_fOhm_m2": 0.314, "conductance_per_fOhm_m2": 0.8352, "perfect_crystal's_ballistic_conductance_per_fOhm_m2": 1.13, "percent_of_channels_reflected": 26.2, "program's_estimate_of_the_k_sum's_error_in_the_conductance_percent": 0.6}}, "clean_boundary's_specific_resistance_fOhm_m2": {"r²SCAN": 0.129, "PBEsol": 0.128, "LAK": 0.133}, "added_resistance_fOhm_m2": {"r²SCAN": 0.177, "PBEsol": 0.172, "LAK": 0.181}, "added_as_percent_of_the_clean": {"r²SCAN": 137, "PBEsol": 134, "LAK": 136}, "agreement": "All 3 methods with a value have it raise the resistance, by 134% to 137%.", "in_r²SCAN": {"guest's_neighbours_within_1.25_times_its_shortest_bonds_A": {"Cu": [2.25, 2.29, 2.36, 2.44, 2.78]}, "widening_over_the_clean_boundary_A": 0.11, "grains'_slide_from_the_start_A": 0.06, "largest_change_in_a_distance_under_3.5_A_from_the_start_A": 0.06, "guest's_Bader_charge_e": -0.61}, "notes_on_the_results": {"doubts": ["In r²SCAN and PBEsol and LAK this cell or the clean one lacks the second, refined self-consistent run, so their difference is less sure."]}}, {"guests_per_nm2": 3.79, "guests'_spacing_along_their_rows_and_between_those_A": [3.6, 7.4], "doubts": ["Some of these results are doubtful; see the notes after them."], "results": {"r²SCAN": {"specific_resistance_fOhm_m2": 0.717, "conductance_per_fOhm_m2": 0.6259, "perfect_crystal's_ballistic_conductance_per_fOhm_m2": 1.14, "percent_of_channels_reflected": 44.9, "program's_estimate_of_the_k_sum's_error_in_the_conductance_percent": 0.5}, "PBEsol": {"specific_resistance_fOhm_m2": 0.674, "conductance_per_fOhm_m2": 0.6445, "perfect_crystal's_ballistic_conductance_per_fOhm_m2": 1.14, "percent_of_channels_reflected": 43.5, "program's_estimate_of_the_k_sum's_error_in_the_conductance_percent": 0.6}, "LAK": {"specific_resistance_fOhm_m2": 0.748, "conductance_per_fOhm_m2": 0.6131, "perfect_crystal's_ballistic_conductance_per_fOhm_m2": 1.13, "percent_of_channels_reflected": 45.9, "program's_estimate_of_the_k_sum's_error_in_the_conductance_percent": 0.6}}, "clean_boundary's_specific_resistance_fOhm_m2": {"r²SCAN": 0.129, "PBEsol": 0.128, "LAK": 0.133}, "added_resistance_fOhm_m2": {"r²SCAN": 0.588, "PBEsol": 0.546, "LAK": 0.615}, "added_as_percent_of_the_clean": {"r²SCAN": 456, "PBEsol": 427, "LAK": 462}, "agreement": "All 3 methods with a value have it raise the resistance, by 427% to 462%.", "in_r²SCAN": {"guest's_neighbours_within_1.25_times_its_shortest_bonds_A": {"Cu": [2.33, 2.34, 2.37, 2.38, 2.86, 2.86]}, "widening_over_the_clean_boundary_A": 0.34, "grains'_slide_from_the_start_A": 0.42, "largest_change_in_a_distance_under_3.5_A_from_the_start_A": 0.4, "guest's_Bader_charge_e": -0.6}, "notes_on_the_results": {"doubts": ["From its start at the searched site the grains slid by 0.4 Å, and neighbours' distances changed by up to 0.4 Å. So the boundary has changed its form, and the added resistance includes that.", "In r²SCAN and PBEsol and LAK this cell or the clean one lacks the second, refined self-consistent run, so their difference is less sure."]}}], "the_boundary": {"about": "In r²SCAN, for the clean boundary in the periodic bicrystal. A bond joins atoms within 3.05 Å. An atom is disturbed if its neighbours lie, as a root mean square, over a tenth of the shortest bond from their places in either grain.", "lattice_constants_A": [3.576, 3.576, 3.576], "energy_J_m2": 0.984, "excess_volume_A3_per_A2": 0.25, "repeat's_area_A2": 26.4, "the_boundary's_plane_is": "a mirror", "disturbed_atoms_per_nm2": 26.6, "net_bonds_missing_per_nm2": 11.4, "shortest_distances_A": {"bicrystal": {"Cu–Cu": 2.31}, "bulk": {"Cu–Cu": 2.53}}}, "structure_at_3.79_guests_per_nm2": {"guest's_place_among_the_atoms_between_counted_from_0": 18, "repeat_in_the_plane_A": [[3.5757, 0.0, 0.0], [-1.7878, 7.3714, 0.0]], "lower_crystal": {"fills_the_heights_below_A": 2.938, "vectors_A": [[-3.5757, 0.0, 0.0], [-1.7878, -7.3714, 0.0], [-1.7878, -1.7344, 0.4336]], "atoms_A": [["Cu", 0.006, 4.569, 5.756]]}, "atoms_between_A": [["Cu", 0.006, 0.237, 3.154], ["Cu", 0.005, 5.87, 3.586], ["Cu", 1.795, 4.137, 4.027], ["Cu", 0.003, 2.41, 4.453], ["Cu", 1.793, 0.669, 4.887], ["Cu", 1.792, 6.306, 5.319], ["Cu", 0.009, 4.569, 5.766], ["Cu", 1.787, 2.834, 6.197], ["Cu", 0.004, 1.12, 6.611], ["Cu", 0.007, 6.765, 7.052], ["Cu", 1.798, 4.999, 7.488], ["Cu", -0.003, 3.254, 7.967], ["Cu", 1.796, 1.558, 8.383], ["Cu", 1.801, 7.213, 8.779], ["Cu", -0.011, 5.478, 9.129], ["Cu", 1.809, 3.635, 9.671], ["Cu", 0.003, 1.976, 10.278], ["Cu", 1.792, 0.275, 10.452], ["Cl", 0.913, 5.068, 11.286], ["Cu", 0.027, 0.285, 12.116], ["Cu", 1.816, 1.98, 12.283], ["Cu", 0.007, 3.637, 12.888], ["Cu", 1.833, 5.489, 13.432], ["Cu", 0.018, 7.225, 13.784], ["Cu", 0.023, 1.57, 14.184], ["Cu", 1.822, 3.265, 14.596], ["Cu", 0.022, 5.008, 15.074], ["Cu", 1.813, 6.776, 15.512], ["Cu", 1.816, 1.132, 15.954], ["Cu", 0.033, 2.847, 16.369], ["Cu", 1.811, 4.579, 16.795], ["Cu", 0.027, 6.317, 17.241], ["Cu", 0.027, 0.681, 17.674], ["Cu", 1.817, 2.423, 18.109], ["Cu", 0.024, 4.151, 18.536], ["Cu", 1.814, 5.885, 18.972], ["Cu", 1.814, 0.252, 19.407], ["Cu", 0.028, 1.984, 19.841], ["Cu", 1.812, 3.72, 20.275], ["Cu", 0.026, 5.452, 20.707], ["Cu", 1.814, 7.185, 21.141]], "upper_crystal": {"fills_the_heights_above_A": 21.358, "vectors_A": [[3.5757, 0.0, 0.0], [1.7878, 7.3714, 0.0], [1.7878, 1.7344, 0.4336]], "atoms_A": [["Cu", 0.026, 4.151, 18.54]]}}, "run_times": ["r²SCAN relaxation between two leads, in our DFT code (73 atoms): 11 s on one H200.", "r²SCAN relaxation of a bicrystal and its third vector, in our DFT code (162 atoms): 17 s on one H100.", "r²SCAN relaxation of a bicrystal and its third vector, in our DFT code (162 atoms): 42 s on 32 vCPUs (AMD EPYC).", "r²SCAN relaxation between two leads, in our DFT code, 2 runs (73 to 219 atoms): 12 to 34 s each on one H100.", "r²SCAN transmission in our DFT code, 3 runs (111 to 333 atoms): 77 to 346 s each on one H100.", "PBEsol transmission in our DFT code, 3 runs (111 to 333 atoms): 68 to 292 s each on one H100.", "LAK transmission in our DFT code, 3 runs (111 to 333 atoms): 75 to 513 s each on one H100.", "r²SCAN relaxation of a bicrystal and its third vector, in our DFT code, 2 runs (54 atoms): 29 to 75 s each on 16 vCPUs (Intel Xeon 6975P-C)."]}